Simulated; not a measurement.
{"formula": "NpTa3O10", "space_group": "Fddd", "property": "band gap", "method": {"name": "HSE06, without phonons or spin–orbit coupling", "program": "dft", "known_error": "We have no test on such magnets, and in our tests on four magnetic dioxides of actinides HSE06 missed the measured gap by 0.3 eV on average."}, "notes": ["Whether the gap is direct is judged in the zone of the magnetic cell, which is twice as large as the crystal's primitive cell and folds its bands.", "Spin–orbit coupling, which is left out, splits a partly filled f shell, and may change this gap markedly.", "The remaining notes are on the crystal's structure and ground state.", "A partly filled 5f shell has several states in r²SCAN, and a calculation can end in one that is up to 0.1 eV per atom above the lowest, with another gap and another ranking of the magnetic orders.", "The ground state's moments on neptunium are the spins alone, without the orbital moments that spin–orbit coupling brings. The real moments on neptunium, and their order, may be quite different, or they may vanish.", "r²SCAN puts the filled 5f levels of neptunium too high and the empty ones too low, so the real gap may be much wider than r²SCAN's, as it was by 1.5 to 2 eV in our tests of three dioxides.", "r²SCAN can choose the wrong magnetic order, or give one to a crystal that really has none."], "caution": "The crystal's structure or ground state is in some doubt; see the notes after the results.", "structure": {"origin_choice": 2, "cell": {"a": 7.443, "b": 12.869, "c": 15.883}, "sites": [["Np", "8a", 0.125, 0.125, 0.125], ["Ta", "8b", 0.125, 0.125, 0.625], ["Ta", "16g", 0.125, 0.125, 0.3857], ["O", "16f", 0.125, 0.3295, 0.125], ["O", "16g", 0.125, 0.125, 0.0086], ["O", "16g", 0.125, 0.125, 0.5014], ["O", "32h", 0.0712, 0.2729, 0.8782]], "relaxed_in": "r²SCAN", "starting_structure": "a guess, made by putting other elements into another crystal's structure, and relaxing or resizing it with learned potentials"}, "values": {"band_gap_eV": 4.05, "gap_type": "direct", "least_direct_gap_eV": 4.05, "band_gap_with_spin_orbit_eV": null}, "ground_state": {"method": "r²SCAN", "program": "dft", "energy_above_hull_meV_per_atom": 0, "band_gap_eV": 1.8, "band_gap_with_spin_orbit_eV": 1.72, "magnetic_order": "antiferromagnetic"}, "notes_on_the_results": {"notes": ["HSE06 with spin–orbit coupling isn't set up here for magnets. The change that the coupling makes in r²SCAN would leave a gap of 3.97 eV, but what it does to this partly filled shell there needn't hold in HSE06.", "The remaining notes are on the crystal's structure and ground state.", "In its magnetic order, a distortion strains the crystal by up to 0.3% and shifts atoms by up to 0.03 Å, which is averaged out in the structure that is given."]}, "run_times": {"this_property": ["HSE06 single point with band energies, 2 runs (56 atoms, 12 k-points, bands at 7 k-points, spin-polarised): 21 to 25 min each on 32 vCPUs (Intel Xeon).", "PBEsol+U single point, 2 runs (56 atoms, 6 k-points, spin-polarised): 96 s to 5.3 min each on 4 vCPUs (Intel Xeon).", "PBEsol+U single point (56 atoms, 6 k-points, spin-polarised): 4.0 min on 16 vCPUs (Intel Xeon).", "PBEsol+U search for the lowest filling of the orbitals (56 atoms, 6 k-points, spin-polarised, light settings): 6.1 min on 16 vCPUs (Intel Xeon).", "Together these used 28 vCPU-hours."]}}